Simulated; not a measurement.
{"formula": "CuVO3", "space_group": "R-3", "property": "point defect", "of": {"defect": "V on Cu's site"}, "method": {"name": "HSE06 supercell at one k-point, with the atoms held where r²SCAN left them after a search in PBEsol, and corrected for its size", "program": "VASP 6.6.1, with our DFT code for the band gap and the permittivities, and pydefect 0.10.1 for the correction", "known_error": "This sort of defect wasn't checked systematically, but donors' levels deeper than 0.1 eV were 0.3 eV from measured ones on average, and anion vacancies' 0.5 eV."}, "notes": ["Charges from +4 to 0 were calculated, in a supercell of 80 atoms whose images lie 9.9 Å apart. There, at one mean-value k-point, away from Γ, VASP relaxed 25 defect structures with PBEsol, and then, with r²SCAN, the best at each charge that the defect held. A relaxation stops, often at its first step in the second functional, once it is predicted to gain under 4 meV more in the first or 8 meV in the second, and that gain is counted. One that runs out of steps may have up to 50 meV left. The size correction (after Kumagai and Oba) uses a static permittivity of 17 to 46 by axis.", "The remaining notes are on the crystal's structure and ground state.", "r²SCAN puts Cu's and Ag's filled d levels too high, so such a compound's gap is typically 0.8 to 1.5 eV too narrow, and can close."], "caution": "Some of these results are doubtful; see the notes after them.", "structure": {"cell": {"a": 4.929, "c": 14.059}, "sites": [["Cu", "6c", 0, 0, 0.1415], ["V", "6c", 0, 0, 0.3552], ["O", "18f", 0.0078, 0.37, 0.9237]], "relaxed_in": "r²SCAN", "starting_structure": "a calculated one from the Materials Project"}, "values": {"stable_charges": null, "transition_levels": null}, "ground_state": {"method": "r²SCAN", "program": "our DFT code", "energy_above_hull_meV_per_atom": 0, "magnetic_order": "none"}, "notes_on_the_results": {"notes": ["VASP then ran HSE06 on four of the defect's structures and on the perfect cell, with the atoms held. Those are the states that were stable in r²SCAN or might become so, and the hybrid hasn't tested any other charge. The valence-band top is the perfect cell's highest level, moved by r²SCAN's step from its k-point to the true top, and the gap of 1.5 eV is HSE06's by our DFT code.", "Its levels in HSE06 aren't settled, since not every run finished soundly.", "Counting from the valence-band top, the study from r²SCAN's energies, in the same gap, has (+4/+2) unsettled at 0.45 eV; (+2/+1) at 0.93 eV; (+1/0) at 1.05 eV.", "These further numbers aren't settled. HSE06 has only a state at a charge of +4, and so no level."]}, "run_times": {"this_property": ["Our DFT code, r²SCAN single point (10 atoms, 98 k-points): 5 s on 4 vCPUs (AMD EPYC).", "Our DFT code, HSE06 single point with band energies (10 atoms, 196 k-points, bands at 6 k-points): 85 s on 16 vCPUs (AMD EPYC).", "Our DFT code, r²SCAN single point with band energies (10 atoms, 200 k-points, bands at 4 k-points): 5 s on 4 vCPUs (AMD EPYC).", "Our DFT code, r²SCAN DFPT Γ-point phonons, permittivity and Born charges with their ground state (10 atoms, 432 k-points, further k-points of its own for the field's response): 3.4 min on 4 vCPUs (Intel Xeon Platinum 8259CL).", "pydefect, finite-size charge corrections, 23 runs: 2 to 3 s each on 4 vCPUs, summing to 53 s.", "Its runs, timed or not, include those on the perfect crystal, and the semilocal search for the defect's structures."]}}